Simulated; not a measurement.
{"formula": "TmAgGe", "space_group": "P-62m", "property": "orbital make-up of the electronic states", "method": {"name": "r²SCAN, with Löwdin's projections of the states", "program": "our DFT code", "known_error": "In our tests on 61 crystals, our DFT code and VASP agreed within 0.05 eV on a centre and 1 point on a share nine times in ten, but another choice of orbitals often changes a share by 10 to 60% of itself, and typically moves a centre by 0.1 eV, or by 0.3 for an early metal's d and 0.7 for a metal's p."}, "notes": ["Our DFT code projects the states on free atoms' orbitals, made orthogonal by Löwdin's method, and our own script averages over energy, so counts and shares are approximate.", "A shell's centre is the mean energy of the middle 80% of its filled states, over all its element's atoms, and its marks are the means around their 10% and 90% points. Its count includes its share of the bonds, so a formally empty shell has one too.", "Energies are from the Fermi level, and states are counted down to −12 eV, or −17 for Tm 5d, Ge 4s and Ge 4p. A shell may have gaps between its marks, so its centre is a mean and needn't be a level. Weight in a distant band can pull a mark far out, and the centre too.", "Densities of states are of both spins, and are converged to about 5%, except beside narrow peaks and in dips. Those at the Fermi level are averaged over about 0.1 eV, so beside a steep edge they take in its tail.", "The rest of the states lies in shells that aren't named, such as most elements' outer s, or in no orbital, as between the atoms. Most metals' empty p shells aren't projected on, so their neighbours' counts and shares take in part of that weight.", "The d shell of Tm is wide enough to take in part of the neighbours' states, so its weight in the filled states and at the Fermi level can be too high.", "The remaining notes are on the crystal's structure and ground state.", "Tm is calculated as trivalent, with its 4f electrons held in the core, so their moment and levels are left out. Its PAW file is pslibrary's, regenerated with an added f projector that was set by agreement with VASP."], "caution": "The crystal's structure or ground state is in some doubt; see the notes after the results.", "structure": {"cell": {"a": 7.056, "c": 4.148}, "sites": [["Tm", "3f", 0.4157, 0, 0], ["Ag", "3g", 0.7477, 0, 0.5], ["Ge", "1a", 0, 0, 0], ["Ge", "2d", "1/3", "2/3", 0.5]], "relaxed_in": "r²SCAN", "starting_structure": "a calculated one from the Materials Project"}, "values": {"filled_shells": {"Tm 5d": {"electrons_per_atom": 2.1, "centre_eV": -2.87, "lower_mark_eV": -7.9, "upper_mark_eV": -0.8}, "Ag 4d": {"electrons_per_atom": 9.7, "centre_eV": -5.51, "lower_mark_eV": -6.2, "upper_mark_eV": -4.3}, "Ge 4s": {"electrons_per_atom": 1.4, "centre_eV": -9.07, "lower_mark_eV": -10.1, "upper_mark_eV": -4.2}, "Ge 4p": {"electrons_per_atom": 3.4, "centre_eV": -2.83, "lower_mark_eV": -6.0, "upper_mark_eV": -1.0}}, "states_at_the_fermi_level_per_eV_per_atom": 0.099, "mean_states_per_eV_per_atom_in_ranges_from_the_fermi_level": {"−1.5 to 0 eV": 0.36, "−0.3 to 0 eV": 0.1, "0 to 0.3 eV": 0.1, "0 to 1.5 eV": 0.44}, "shares_at_the_fermi_level_percent": {"Tm 5d": 65, "Ge 4p": 22, "Ag 4d": 5, "Ge 4s": 1, "the rest": 7}, "states_at_the_fermi_level_per_eV_per_atom_of_its_element": {"Tm 5d": 0.19, "Ag 4d": 0.015, "Ge 4s": 0.002, "Ge 4p": 0.067}}, "ground_state": {"method": "r²SCAN", "program": "our DFT code", "energy_above_hull_meV_per_atom": 0, "magnetic_order_without_4f_moments": "none"}, "notes_on_the_results": {"notes": ["Within 1.5 eV of the Fermi level the density of states, per eV and atom and averaged over about 0.1 eV, is highest (0.79) at +1.40 eV. Within 1.5 eV of the Fermi level it is lowest (0.088) at +0.05 eV.", "The remaining notes are on the crystal's structure and ground state.", "Learned potentials relaxed some other structures of this formula and put them higher, and DFT didn't calculate them, so one may still be lower."]}, "run_times": {"this_property": ["Our DFT code, r²SCAN single point with density of states (9 atoms, 324 k-points, 1,936-point k-mesh for the density of states): 28 s on 16 vCPUs (AMD EPYC)."]}}